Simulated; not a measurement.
{"reaction": "MnCp(CO)2(SMe2) → MnCp(CO)(SMe2) + CO", "what": "Loss of CO from dicarbonyl(cyclopentadienyl)(dimethyl sulfide)manganese as a neutral molecule, in the gas", "ligands": {"Cp": "cyclopentadienyl", "CO": "carbonyl", "SMe2": "dimethyl sulfide"}, "about": "Each species is calculated as one uncharged molecule in vacuum, in its lowest form found, whatever its form in a real solid, liquid or vapour. Molecules are chosen to fill series, and some have never been made.", "series": ["Loss of CO from MnCp(CO)2Z (Z neutral) as a neutral molecule, in the gas"], "method": {"program": "The DFT code, in Gaussian basis sets, with all electrons and scalar relativity (X2C).", "structures": "Shapes, conformers and spins were searched with the learned potential OrbMol-v2. The lowest few of each spin were then relaxed in PBE0-D3(BJ), which also gave the harmonic vibrations. That used x2c-TZVPPall on C and H, and the energies' basis on other atoms.", "energies": "Single points on those structures, each with a search for lower electronic states, in x2c-TZVPPall (quadruple zeta from K on) with added diffuse functions, and with no counterpoise correction. Open shells are unrestricted, and so is a singlet where that lowers it. Each species has the spin that is lowest in ωB97M-V, which is the main method. ωB97M(2) is a double hybrid. Its second-order term can fail badly for a partly filled d shell, above all in the first row.", "CCSD(T)": "On restricted Hartree–Fock orbitals, in x2c-TZVPPall, plus MP2's change on going to x2c-QZVPPall with added diffuse functions. Hf to Hg instead have cc-pwCVTZ-PP and cc-pwCVQZ-PP, with core potentials. The valence is correlated, with any shells just under it, and the rest is frozen. It isn't extrapolated to a complete basis.", "thermal_terms": "An ideal gas at 1 bar, of rigid rotors with PBE0-D3(BJ)'s unscaled harmonic vibrations. The entropy of modes under about 100 cm⁻¹ is damped by Grimme's formula. Only one conformer counts, so entropies and free energies of floppy molecules are rough. All the methods share these terms, and the spin–orbit shift.", "charges_and_bond_orders": "Intrinsic charges and spin populations come from the DFT code's own form of intrinsic atomic orbitals, and bond orders are Wiberg–Mayer indices in similar orbitals.", "spin_orbit_coupling": "Only degenerate radicals' first-order lowering is counted, from their PBE0 orbitals, or for a free atom from the DFT code's built-in PBE atom."}, "check_against_measurements": "On 25 measured binding enthalpies of neutral ligands (mostly CO on transition metals, and amines and ethers on group 13), ωB97M-V is off by a mean of 13 kJ/mol (12%), and misses the marks that were set beforehand. Its changes between like molecules are 52% off, and 23 of the 27 clear ones have the right sign. The other methods' mean errors are PBE0-D3(BJ) 14% (a miss), r²SCAN-D4 17% (a miss), ωB97M(2) 27% (a miss), CCSD(T) 9.9% on 18. CCSD(T)'s leaves out 2 cases with a free Cu atom or opposed spins, withheld by a rule made after this check showed that such values can be far off.", "check_of_the_search": "Of 139 random reactions that were searched again, with 2.5 times the effort and other random starts, 0 of 263 species and 2 of 32 saddles came out over 4 kJ/mol lower. The largest fall in a barrier was 41 kJ/mol (13%). The reaction enthalpies moved by a mean of 0.1 kJ/mol (0.04%). That leaves out 1 whose repeat hadn't ended.", "doubts": ["Some of these results are doubtful; see the notes after them."], "products_less_reactants": {"enthalpy_at_298_K_kJ_per_mol": {"ωB97M-V": 149.4, "PBE0-D3(BJ)": 168.8, "r²SCAN-D4": 214.4, "ωB97M(2)": 285.9, "CCSD(T)": 195.7}, "agreement": "The 5 values agree on its sign. They span 136 kJ/mol, or 91% of ωB97M-V's.", "its_parts_kJ_per_mol": {"ωB97M-V electronic energy": 159.7, "spin–orbit shift": 0.0, "PBE0-D3(BJ) zero-point energy": -15.7, "heating to 298 K": 5.4}, "PBE0-D3(BJ)_entropy_at_298_K_J_per_mol_K": 186, "ωB97M-V_Gibbs_energy_at_1_bar_kJ_per_mol": {"298 K": 94, "500 K": 56, "700 K": 19}, "D3(BJ)_dispersion's_part_of_PBE0's_value_kJ_per_mol": 16.5}, "the_broken_bond_in_PBE0-D3(BJ)": {"ligand": "CO", "distances_Å": {"Mn–C": 1.762}, "bond_order": 1.1, "relaxed_force_constant_N_per_m": 347, "ligand's_intrinsic_charge_e": -0.2, "ligand's_Bader_charge_e": -0.33, "electronic_energy_to_part_the_unrelaxed_fragments_kJ_per_mol": 235, "their_relaxation_afterwards_kJ_per_mol": {"the rest": -52, "the ligand": -5}}, "ceilings_on_the_rate": {"method": "A rough ceiling, as no path was searched: the equilibrium constant, times the rate at which the two products would rejoin if every collision of hard spheres 5 Å across did so, and at most kT/h. A barrier to rejoining, a change of spin or the need to line up makes the real rate lower, perhaps by powers of ten. It's the forward rate alone, in the high-pressure limit, so a small molecule at a reactor's pressure can be far slower, and a surface far faster. The rates aren't checked against measurements, and an error of 10 kJ/mol changes one 8-fold at 300 °C. The methods share their entropies, whose error can be tenfold too, and isn't in the spread.", "200 °C": {"log10_of_the_rate_per_s": {"ωB97M-V": 3.1, "PBE0-D3(BJ)": 1.0, "r²SCAN-D4": -4.0, "ωB97M(2)": -11.9, "CCSD(T)": -2.0}, "spread_across_methods_in_powers_of_ten": 15.1, "in_ωB97M-V": {"set_by": "the products' parting", "ΔH_kJ_per_mol": 149, "log10_of_the_prefactor_of_exp(−ΔH/RT)_per_s": 19.6}}, "300 °C": {"log10_of_the_rate_per_s": {"ωB97M-V": 6.0, "PBE0-D3(BJ)": 4.2, "r²SCAN-D4": 0.1, "ωB97M(2)": -6.5, "CCSD(T)": 1.8}, "spread_across_methods_in_powers_of_ten": 12.4, "in_ωB97M-V": {"set_by": "the products' parting", "ΔH_kJ_per_mol": 149, "log10_of_the_prefactor_of_exp(−ΔH/RT)_per_s": 19.6}}, "400 °C": {"log10_of_the_rate_per_s": {"ωB97M-V": 8.0, "PBE0-D3(BJ)": 6.5, "r²SCAN-D4": 2.9, "ωB97M(2)": -2.6, "CCSD(T)": 4.4}, "spread_across_methods_in_powers_of_ten": 10.6, "in_ωB97M-V": {"set_by": "the products' parting", "ΔH_kJ_per_mol": 148, "log10_of_the_prefactor_of_exp(−ΔH/RT)_per_s": 19.5}}}, "species": [{"species": "MnCp(CO)2(SMe2)", "name": "dicarbonyl(cyclopentadienyl)(dimethyl sulfide)manganese", "formula": "C9H11MnO2S", "spin": "singlet", "spins_tried": ["singlet", "triplet", "quintet"], "starts_relaxed": {"by the learned potential": 74, "by DFT, until clearly higher": 8}, "in_PBE0-D3(BJ)": {"bonds_to_the_centre": [{"ligand": "Cp", "count": 1, "binds": "by 5 of its 5 possible donor atoms", "distances_Å": {"Mn–C": [2.108, 2.111, 2.138, 2.141, 2.147]}, "sum_of_those_bonds'_orders": 1.3, "ligand's_intrinsic_charge_e": -0.36}, {"ligand": "CO", "count": 2, "distances_Å": {"Mn–C": 1.762}, "bond_order": 1.1, "relaxed_force_constant_N_per_m": 347, "ligand's_intrinsic_charge_e": -0.2}, {"ligand": "SMe2", "count": 1, "distances_Å": {"Mn–S": 2.244}, "bond_order": 0.5, "relaxed_force_constant_N_per_m": 139, "ligand's_intrinsic_charge_e": 0.27}], "angles_degrees": {"C–Mn–C": [92], "C–Mn–Cp": [123, 124], "C–Mn–S": [93, 94], "Cp–Mn–S": [121]}, "centre's_charge_e": {"intrinsic": 0.5, "Bader": 0.9}, "dipole_moment_D": 3.5, "highest_filled_level_eV": -5.74, "orbital_gap_eV": 5.4, "zero_point_energy_kJ_per_mol": 476.1, "entropy_at_298_K_J_per_mol_K": 494, "strongest_harmonic_infrared_bands_[cm⁻¹,km/mol]": [[621, 67], [647, 65], [693, 58], [2000, 1007], [2051, 842]], "atoms_Å": "Mn 0.000 0.000 0.000; C 0.398 2.069 0.127; C 0.574 1.493 1.419; C -0.667 0.942 1.810; C -1.613 1.168 0.785; C -0.944 1.867 -0.261; H 1.156 2.571 -0.452; H 1.485 1.488 1.995; H -0.860 0.416 2.733; H -2.650 0.872 0.796; H -1.386 2.189 -1.190; C -0.751 -0.590 -1.481; O -1.254 -0.923 -2.462; C 1.617 -0.365 -0.587; O 2.687 -0.565 -0.967; C 1.169 -2.233 2.136; S -0.245 -1.966 1.055; C 0.046 -3.330 -0.077; H 1.078 -3.200 2.633; H 1.159 -1.440 2.882; H 2.096 -2.179 1.567; H 1.004 -3.207 -0.581; H -0.755 -3.317 -0.814; H 0.022 -4.270 0.473"}}, {"species": "MnCp(CO)(SMe2)", "name": "carbonyl(cyclopentadienyl)(dimethyl sulfide)manganese", "formula": "C8H11MnOS", "spin": "triplet", "⟨S²⟩_in_ωB97M-V": 2.069, "spins_tried": ["singlet", "triplet", "quintet"], "electronic_energies_of_other_low_spins_over_this_one_kJ_per_mol": {"quintet": {"ωB97M-V": 26.9, "PBE0-D3(BJ)": 23.5, "r²SCAN-D4": 67.6, "ωB97M(2)": 134.5}, "broken-symmetry singlet (a mixture of spins, with ⟨S²⟩ = 0.89 in ωB97M-V)": {"ωB97M-V": 35.9, "PBE0-D3(BJ)": 35.5, "r²SCAN-D4": 18.3, "ωB97M(2)": 15.4}}, "starts_relaxed": {"by the learned potential": 102, "by DFT, until clearly higher": 6}, "in_PBE0-D3(BJ)": {"bonds_to_the_centre": [{"ligand": "Cp", "count": 1, "binds": "by 5 of its 5 possible donor atoms", "distances_Å": {"Mn–C": [2.164, 2.166, 2.179, 2.194, 2.223]}, "sum_of_those_bonds'_orders": 1.04, "ligand's_intrinsic_charge_e": -0.56}, {"ligand": "CO", "count": 1, "distances_Å": {"Mn–C": 1.763}, "bond_order": 1.26, "relaxed_force_constant_N_per_m": 342, "ligand's_intrinsic_charge_e": -0.33}, {"ligand": "SMe2", "count": 1, "distances_Å": {"Mn–S": 2.24}, "bond_order": 0.5, "relaxed_force_constant_N_per_m": 124, "ligand's_intrinsic_charge_e": 0.2}], "angles_degrees": {"C–Mn–Cp": [128], "C–Mn–S": [96], "Cp–Mn–S": [136]}, "centre's_charge_e": {"intrinsic": 0.69, "Bader": 0.91}, "centre's_intrinsic_spin_population": 2.25, "dipole_moment_D": 4.66, "highest_filled_level_eV": -4.76, "orbital_gap_eV": 3.86, "zero_point_energy_kJ_per_mol": 447.1, "entropy_at_298_K_J_per_mol_K": 483, "strongest_harmonic_infrared_bands_[cm⁻¹,km/mol]": [[574, 32], [810, 68], [1046, 42], [1977, 1239], [3060, 37]], "atoms_Å": "Mn 0.000 0.000 0.000; C 1.334 -1.706 0.244; C 2.119 -0.520 0.231; C 1.966 0.093 -1.034; C 1.041 -0.667 -1.779; C 0.665 -1.803 -0.995; H 1.260 -2.404 1.064; H 2.768 -0.181 1.024; H 2.421 1.019 -1.348; H 0.703 -0.455 -2.780; H -0.002 -2.590 -1.308; C -1.546 0.325 -0.783; O -2.546 0.504 -1.344; C -2.161 0.986 2.382; S -0.439 1.131 1.883; C 0.338 0.397 3.334; H -2.432 -0.059 2.524; H -2.327 1.552 3.298; H -2.759 1.406 1.575; H 0.022 -0.638 3.456; H 0.084 0.977 4.222; H 1.413 0.431 3.173"}}, {"species": "CO", "name": "carbon monoxide", "formula": "CO", "smiles": "[C-]#[O+]", "spin": "singlet"}], "notes_on_the_results": {"doubts": ["ωB97M-V's reaction energy is 46 kJ/mol below CCSD(T)'s 206 (both electronic), so the main value is unsure.", "The reaction energy by ωB97M(2) lies 72 kJ/mol outside the range of ωB97M-V, PBE0-D3(BJ) and r²SCAN-D4. Either side may be wrong, as where one determinant describes a species badly."]}, "run_times": ["search over shapes, conformers and spins, with the learned potential OrbMol-v2, 3 runs (2 to 24 atoms): 11 to 685 s each on 4 vCPUs (AMD EPYC, Intel Xeon).", "PBE0-D3(BJ) relaxations and vibrations, in the DFT code (24 atoms): 2,036 s on 16 vCPUs (AMD EPYC).", "single points in four functionals, with PBE0's charges and bond orders, in the DFT code (24 atoms): 463 s on 16 vCPUs (AMD EPYC).", "PBE0-D3(BJ) relaxations and vibrations, in the DFT code (22 atoms): 5,096 s on 8 vCPUs (AMD EPYC).", "single points in four functionals, with PBE0's charges and bond orders, in the DFT code, 3 runs (22 atoms): 1,060 to 1,291 s each on 8 vCPUs (AMD EPYC, Intel Xeon).", "PBE0-D3(BJ) relaxations and vibrations, in the DFT code (2 atoms): 6 s on 4 vCPUs (AMD EPYC).", "single points in four functionals, with PBE0's charges and bond orders, in the DFT code (2 atoms): 9 s on 4 vCPUs (AMD EPYC).", "CCSD(T) in a triple-zeta basis, and MP2 in a quadruple-zeta one, in the DFT code, 2 runs (22 to 24 atoms): 53 to 168 s each on one H200.", "CCSD(T) in a triple-zeta basis, and MP2 in a quadruple-zeta one, in the DFT code (2 atoms): 3 s on 4 vCPUs (AMD EPYC).", "PBE0-D3(BJ) single points of the two unrelaxed fragments, in the DFT code (22 atoms): 40 s on 8 vCPUs (AMD EPYC)."]}